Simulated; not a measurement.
{"step": "RuOF4* → RuF4* + O*", "covered_by": "O*, 10 in the cell, or 9.8 a nm²", "face": "Ru(0001)", "about": "Part of a network of reactions for the thermal atomic layer deposition of Ru on itself. The slab was cut from the crystal at rev-vdW-DF2's lattice (a = 2.711, c = 4.276 Å), and is 6.4 Å thick, with its lowest 50% of atoms held. In rev-vdW-DF2's tests of this slab with Cl, CO and an adatom, a finer k-mesh than the energies' moved an energy of adsorption by up to 0.01 eV (0.5%), a wider cell (where the site was the same) by 0.01 eV (0.6%), and more held layers by 0.07 eV (3.3%), where the percentages are of those energies' mean size.", "method": "Plane-wave PAW DFT in our DFT code. rev-vdW-DF2 made the structures and vibrations, from starts that learned potentials proposed, and r²SCAN+rVV10, optB88-vdW and RPBE are single points on those structures. optB88-vdW is close kin to rev-vdW-DF2, so their agreement shows little. RPBE has no dispersion, so it binds large fragments too weakly, to the slab and to each other. A star marks what is adsorbed. Energies are electronic, with no zero-point energy unless they say so. PET-MAD ran with D3 dispersion. The slab is Ru64, with its lowest 32 atoms held, in a cell of 1.02 nm² by 22.5 Å, with a dipole correction. Its k-mesh is 2×2 shifted for structures and 3×3 shifted for energies, which are extrapolated from a Gaussian smearing of 0.2 eV. Each energy had a search for lower electronic states. rev-vdW-DF2's also tested for a magnet, and the other methods have spin only where it found one. In a bond or a structure the slab's atoms are marked (s) and the layer's (l), and z is from the slab's highest atom under the layer alone. Atoms count as bonded within 1.22 times the sum of their covalent radii plus 0.1 Å, and hollows of different stacking aren't told apart. Wavenumbers are with the slab held still, so by the reduced mass the stretch of a bond to one of its atoms is too low, by up to about half where that atom is much the lighter. The layer is held still too, so the stretch of a heavy atom's bond to one of its light atoms can be several times too low. The layer's copies are spectators, and whatever the equation names is added to them. Every structure has that same count, which stay whole on the slab but are arranged anew, and its energy is taken against the layer alone, as its own search arranged it, which needn't be the lowest way. What is added can squeeze the spectators into the rest of a small cell, which can cost more than on a wide face at this coverage. Only a metal atom that is added, bare or in a complex, may bond to spectators, and not if one of its ligands is their like. Any other bond to one counts as another species, and so as another step. Whether such a layer would form, or last at a process's temperature, isn't tested here. Each reactant and product is at its lowest found, in a cell of its own with the whole layer. But RuOF4* was sought by landing the free molecule, so a lower form may lie behind a barrier. A path may pass through such a form, and the values still count from the given one.", "the_layer_alone_in_rev-vdW-DF2": {"copies_by_their_bonds": {"O to 3 Ru": 10}}, "search": "The learned potential PET-MAD began 18 scans and 40 guesses with the bonds half made, tried tops in 80 further arrangements of the spectators, and refined the lowest. DFT tried 2 of its lowest paths, and a lower one may exist. Moves between sites, of the spectators too, are taken to be faster than the step.", "known_errors": ["Against 15 barriers of small molecules on Ru, Rh, Ir and NiAl, derived from measurements (three are those of functionals that match molecular beams, one of them RPBE), the mean absolute error was 0.41 eV (46% of the mean size) in rev-vdW-DF2, 0.50 (55%) in r²SCAN+rVV10, 0.35 (39%) in optB88-vdW and 0.16 (18%) in RPBE. On average rev-vdW-DF2 put the 7 from the gas 0.56 eV (77%) too low, the 5 splittings on the surface 0.29 eV (31%) too low and the 3 recombinations 0.28 eV (22%) too high. In rev-vdW-DF2, 29 differences between them of over 0.2 eV (0.87 on average) were 58% off, and 86% had the right sign. So rev-vdW-DF2 missed our pass mark (0.2 eV and 25%, with differences under 50% off and 85% right in sign). RPBE met it. Trends between faces are barely tested. No measured case had a halogen, a precursor or a large ligand, or was on Mo or a silicide.", "In all 26 whole reactions that were checked against tabulated enthalpies (of metal halides, carbonyls and RuO₄), all four methods put the way from the gaseous precursor to the film too far uphill, by a mean 1.6 to 1.9 eV a molecule (47% to 57% of the mean size). Their spread doesn't show this error, and how it's shared among the steps is unknown.", "That check is of clean faces. Among spectators only two values were checked, water's binding among O on Ru and CO's barrier to burning among O on Rh (with 0.44 of a layer, against the measured 0.5), and the mean absolute error was 0.18 eV (20% of the mean size) in rev-vdW-DF2, 0.33 (37%) in r²SCAN+rVV10, 0.18 (21%) in optB88-vdW and 0.27 (30%) in RPBE. These are too few for a pass.", "A lower arrangement may exist. A fragment that is no step's reactant has seldom had such a start.", "Of 161 random states and tops on covered faces, a search twice as long from another seed found one lower by over 0.1 eV for 29 (18%), by 1.12 eV at most, and only a higher one for 25. It found one for 1 of the 2 that had none.", "In 14 random cases with no spin in the narrower cells, VASP's r²SCAN+rVV10 gave the saddles' heights over their two ends within 0.008 eV of this program's on average (1.0% of their mean size), and 0.04 eV at worst."], "outcome": "The top is a saddle that was converged on DFT's forces, with a negative curvature along its mode. DFT relaxations from its two sides gave the structures before and after it. Those could stop at 0.05 eV/Å, so either may be a shelf and no true minimum.", "top_above_the_reactants_eV": {"covered": {"rev-vdW-DF2": 0.45, "r²SCAN+rVV10": 0.34, "optB88-vdW": 0.45, "RPBE": 0.59, "range": "0.25 eV, 55% of their mean size (0.11 eV without RPBE)"}, "clean": {"rev-vdW-DF2": 0.06, "r²SCAN+rVV10": 0.02, "optB88-vdW": 0.05, "RPBE": 0.04}}, "top_above_the_free_molecule_eV": {"covered": {"rev-vdW-DF2": -1.46, "r²SCAN+rVV10": -2.29, "optB88-vdW": -1.49, "RPBE": 0.58, "range": "2.87 eV, 197% of their mean size (0.83 eV without RPBE)", "signs": "differ, but only by RPBE's"}, "clean": {"rev-vdW-DF2": -4.55, "r²SCAN+rVV10": -5.38, "optB88-vdW": -4.64, "RPBE": -2.94}}, "rise_of_the_top_from_the_clean_face_eV": {"rev-vdW-DF2": 3.09, "r²SCAN+rVV10": 3.09, "optB88-vdW": 3.15, "RPBE": 3.52, "range": "0.43 eV, 13% of their mean size (0.06 eV without RPBE)", "signs": "agree"}, "entrance": "PET-MAD pressed the molecule through the layer onto the slab and lifted it off in several ways, and DFT relaxed only the highest point of the lowest one or two, with the height of its centre held and springs that keep its bonds from stretching far, which can raise it. A point whose layer then moved by over 0.8 Å is passed over, so the easiest way in may be lower. It lay 2.7 Å from the slab, and at -0.20 eV against the free molecule in rev-vdW-DF2. So no clear barrier over the gas was seen, but the potential may hide one further in. In rev-vdW-DF2 it takes 0.8 eV/Å to hold it there, so it's on a steep slope, and the top lies elsewhere.", "rates": {"about": "By transition-state theory, at kT/h over the highest in free energy of the top and the two sides, with no tunnelling, diffusion or count of equivalent paths. Where two fragments meet, a constant is per site, and is to be multiplied by both coverages. The adsorbate's atoms vibrate harmonically on a rigid slab, with imaginary modes and those under 50 cm⁻¹ raised to that, which understates the entropy of what is loosely bound. They leave out the layer's own vibrations and the entropy of its arrangements. The products apart have no energy here, so no rise to them is counted.", "°C": [200, 300, 400], "forward": {"rev-vdW-DF2_zero_point_change_to_the_top_eV": -0.02, "rev-vdW-DF2_prefactor_over_the_top_at_300_°C_per_s": "3.4e+12", "log10_rate_constant_per_s": {"rev-vdW-DF2": [7.9, 8.7, 9.3], "r²SCAN+rVV10": [9.1, 9.7, 10.2], "optB88-vdW": [7.9, 8.7, 9.3], "RPBE": [6.4, 7.5, 8.2], "range": [2.7, 2.2, 2.0], "range_without_RPBE": [1.2, 1.0, 0.9]}}, "from_the_gas": {"about": "Of an ideal gas that is trapped at every collision, and then either leaves or takes this step, on 15 sites a nm². It assumes a free way to where the path begins, which may be a ready hole in the layer, so the real chance may be orders of magnitude lower.", "collisions_per_site_and_s_at_10_Pa": [5800.0, 5300.0, 4900.0], "log10_chance_per_collision_if_the_way_in_is_free": {"rev-vdW-DF2": [0.0, 0.0, 0.0], "r²SCAN+rVV10": [0.0, 0.0, 0.0], "optB88-vdW": [0.0, 0.0, 0.0], "RPBE": [-11.9, -10.7, -9.8], "range": [11.9, 10.7, 9.8], "range_without_RPBE": [0.0, 0.0, 0.0]}}}, "in_rev-vdW-DF2": {"apart": {"RuOF4*": "Ru to 3 Ru; F to 1 Ru (×2); O to 3 Ru", "O*": "O to 3 Ru"}, "along_the_path": {"before": {"eV_against_the_top_on_the_structures_mesh": -0.35, "parting_Ru1–O6_Å": 1.96, "bonded": "Ru to 3 Ru; F to 1 Ru (×3); O to 2 Ru"}, "top": {"eV_against_the_top_on_the_structures_mesh": 0.0, "parting_Ru1–O6_Å": 2.48, "bonded": "Ru to 3 Ru; F to 1 Ru (×3); O to 3 Ru"}, "after": {"eV_against_the_top_on_the_structures_mesh": -0.16, "parting_Ru1–O6_Å": 2.98, "bonded": "Ru to 3 Ru; F to 1 Ru (×3); O to 3 Ru"}}, "at_the_top": {"bonds_to_the_slab_Å": {"Ru1–Ru(s)": [2.51, 2.63, 2.64], "F3–Ru(s)": [2.15], "F4–Ru(s)": [2.14], "F5–Ru(s)": [2.21], "O6–Ru(s)": [1.95, 2.02, 2.39]}, "own_bonds_Å": {"Ru1–F2": 1.88, "Ru1–F3": 1.98, "Ru1–F4": 2.0, "Ru1–F5": 1.99}, "bader_charge_e": -1.53, "bader_charges_e": {"Ru1": 1.42, "F2": -0.5, "F3": -0.56, "F4": -0.57, "F5": -0.55, "O6": -0.77}, "work_function_eV": {"the_layer_alone": 6.38, "with_it": 7.15}, "wavenumbers_cm-1": "196i 85 96 138 143 179 196 222 247 267 289 318 406 444 479 515 557 621", "to_the_nearest_spectators_Å": ["F5–O(l) 2.58", "F3–O(l) 2.64", "O6–O(l) 2.76"], "structure_Å": "Ru1 0.00 0.00 1.95; F2 0.14 -0.18 3.81; F3 -1.30 -1.49 1.93; F4 0.95 1.76 1.95; F5 -1.60 1.18 2.06; O6 1.28 -2.04 1.36; Ru(s) -1.18 -0.83 -0.11; Ru(s) 1.57 -0.72 -0.05; Ru(s) 0.29 1.64 -0.08; Ru(s) -2.34 1.53 0.01; Ru(s) 0.27 -3.04 -0.07; Ru(s) 2.97 -3.07 0.02; O(l) -3.72 2.34 1.13; O(l) -3.71 -2.29 1.18; O(l) 0.26 -4.59 1.17"}}, "run_times": ["a search for a fragment's layers with the learned potential PET-MAD (82 atoms): 707 s on 16 vCPUs (AMD EPYC).", "anneals by molecular dynamics, and relaxations with a learned potential, and not DFT (74 atoms): 107 s on one shared H100.", "relaxations with a learned potential, and not DFT (74 atoms): 1 s on one shared H100.", "rev-vdW-DF2 relaxation of a slab in our DFT code, 4 runs (74 atoms): 36 to 42 s each on 16 vCPUs (AMD EPYC).", "rev-vdW-DF2 single point on a slab in our DFT code, with a search for lower electronic states, 3 runs (74 to 80 atoms): 18 to 993 s each on 16 vCPUs (AMD EPYC, Intel Xeon).", "a search for a fragment's poses with the learned potential PET-MAD (70 atoms): 624 s on 16 vCPUs (AMD EPYC).", "a search for a step's saddles with the learned potential PET-MAD, 2 runs (70 to 80 atoms): 1,171 to 1,238 s each on 16 vCPUs (AMD EPYC, Intel Xeon).", "a search for a fragment's poses among spectators with the learned potential PET-MAD (80 atoms): 426 s on 16 vCPUs (AMD EPYC).", "rev-vdW-DF2 search for a saddle and its ends in our DFT code, with the learned potential PET-MAD choosing the steps (80 atoms): 906 s on 16 vCPUs (Intel Xeon).", "r²SCAN+rVV10 single point on a slab in our DFT code, with a search for lower electronic states, 2 runs (74 to 80 atoms): 125 to 370 s each on 16 vCPUs (AMD EPYC, Intel Xeon).", "optB88-vdW single point on a slab in our DFT code, with a search for lower electronic states, 2 runs (74 to 80 atoms): 40 to 56 s each on 16 vCPUs (AMD EPYC).", "RPBE single point on a slab in our DFT code, with a search for lower electronic states, 2 runs (74 to 80 atoms): 33 to 45 s each on 16 vCPUs (AMD EPYC).", "rev-vdW-DF2 force constants of an adsorbate by finite differences in our DFT code (80 atoms): 489 s on 16 vCPUs (AMD EPYC)."]}